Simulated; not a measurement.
{"material": "amorphous B₀.₆Lu₀.₄O₁.₀₉N₀.₂₇ on SiGe", "family": "amorphous insulators on silicon, germanium and other cubic channels", "design": {"channel": "SiGe", "host": "B", "guest": "Lu", "share": 0.4, "nitrogen": 0.2}, "what": "one cell of amorphous B₀.₆Lu₀.₄O₁.₀₉N₀.₂₇", "formula": "Lu20B30N14O54", "method": "Quenched from the melt with the learned potential PET-MAD, which also gave the vibrations, and relaxed with its cell in r²SCAN (our DFT code). The gap with vibrations is from one snapshot, so its difference from the gap at rest is noisy. A gap is at Γ. It passes over one filled level for every 20 anions, and up to as many empty ones that are spread over fewer than ten atoms. The optical permittivity is from r²SCAN in VASP.", "check_against_measurements": {"summary": "This method failed its check, against internal photoemission from one group on 12 channels and photoemission from seven groups on silicon. Between channels, a change in the insulator's conduction edge over the channel's valence edge was 0.68 eV off (root mean square), where 0.5 was allowed and predicting no change gives 0.70. A change of insulator was 0.69 eV off for electrons, against 0.64, and 0.87 for holes, against 0.92. Without silica, both were about twice as far off as predicting no change. Against internal photoemission, the conduction edges of insulators other than silica lay 0.5 eV too low on silicon, on average, and 0.5 eV too high on germanium. Barriers for holes were 0.7 eV too high on average, and Al₂O₃'s and HfO₂'s on silicon 0.9 to 2.3 eV too high. Nine of the alloy channels weren't compared, SiGe among them. The channel's gap, which the barrier for electrons subtracts, is unchecked, as are the density, the permittivity and the bonds.", "properties": {}}, "caveats": ["By our own rule, a cell is partly crystallised if its cations' strongest Bragg peak is over half a perfect crystal's. Glassy ones have 0.15 to 0.4 of it, and some lie between.", "The hybrid's gaps of these glasses can miss those of real films by about 2 eV either way. Silica's is 9.9 eV against a measured 8.9 (Afanas'ev and Stesmans, 2000)."], "quench_ps": 13.8, "partly_crystallised": false, "density_g_cm3": 5.428, "optical_permittivity_zz": 3.138, "gap_ev": {"r2scan": 3.824, "hse06": 4.77, "dielectric_dependent_pbe0": 6.1, "dielectric_dependent_pbe0_with_vibrations": 5.731}, "cations": {"B": {"anions_around": 2.933, "median_bond_angstrom": 1.399}, "Lu": {"anions_around": 6.4, "median_bond_angstrom": 2.291}}, "largest_force_left_ev_angstrom": 0.064, "structure_from_learned_potential": {"lattice_angstrom": [[11.491, 0.0, 0.0], [0.0, 11.491, 0.0], [0.0, 0.0, 11.491]], "sites_fractional": [["O", 0.6059, 0.3504, 0.5606], ["B", 0.22, 0.2858, 0.0898], ["O", 0.6288, 0.65, 0.9045], ["O", 0.6819, 0.421, 0.2328], ["B", 0.348, 0.7168, 0.638], ["O", 0.3666, 0.7503, 0.7492], ["B", 0.4525, 0.562, 0.3764], ["Lu", 0.7002, 0.1205, 0.7422], ["O", 0.8186, 0.9161, 0.9602], ["B", 0.821, 0.3554, 0.4082], ["O", 0.8736, 0.4139, 0.3117], ["O", 0.1696, 0.9235, 0.7008], ["N", 0.1671, 0.5022, 0.8207], ["Lu", 0.1421, 0.1004, 0.7061], ["O", 0.4663, 0.1964, 0.4562], ["O", 0.7138, 0.6255, 0.2396], ["O", 0.518, 0.1522, 0.7374], ["O", 0.2864, 0.5577, 0.2252], ["B", 0.9416, 0.9581, 0.6856], ["B", 0.8035, 0.5384, 0.5546], ["O", 0.9666, 0.1821, 0.0762], ["O", 0.7613, 0.293, 0.6884], ["O", 0.4081, 0.9789, 0.8052], ["O", 0.2952, 0.8168, 0.4123], ["O", 0.1187, 0.2414, 0.37], ["B", 0.9246, 0.6794, 0.1501], ["Lu", 0.9267, 0.0637, 0.9452], ["Lu", 0.5848, 0.315, 0.3739], ["B", 0.6202, 0.5431, 0.8505], ["B", 0.1156, 0.3981, 0.7676], ["O", 0.1129, 0.7145, 0.8306], ["B", 0.3529, 0.8688, 0.0695], ["N", 0.8082, 0.4133, 0.5174], ["B", 0.058, 0.9086, 0.0851], ["Lu", 0.0018, 0.0846, 0.4126], ["O", 0.2352, 0.6828, 0.6068], ["N", 0.4359, 0.7132, 0.5447], ["B", 0.4291, 0.4931, 0.7658], ["O", 0.1897, 0.3192, 0.9767], ["Lu", 0.6683, 0.7046, 0.0753], ["N", 0.4183, 0.2707, 0.269], ["N", 0.5447, 0.5299, 0.7507], ["O", 0.5017, 0.6586, 0.1412], ["Lu", 0.9616, 0.5956, 0.3734], ["O", 0.3785, 0.5, 0.8783], ["Lu", 0.6069, 0.6318, 0.5991], ["O", 0.951, 0.3398, 0.9394], ["B", 0.6869, 0.899, 0.7], ["N", 0.0469, 0.9228, 0.2004], ["B", 0.7213, 0.3485, 0.5913], ["B", 0.3844, 0.7472, 0.439], ["O", 0.3261, 0.1315, 0.6858], ["O", 0.689, 0.4501, 0.8927], ["O", 0.65, 0.7878, 0.677], ["N", 0.0553, 0.9007, 0.9703], ["B", 0.0848, 0.6024, 0.8352], ["B", 0.2673, 0.5644, 0.1187], ["O", 0.3711, 0.8161, 0.1849], ["O", 0.3776, 0.0642, 0.3246], ["O", 0.971, 0.9724, 0.5703], ["O", 0.0724, 0.1894, 0.5593], ["O", 0.7811, 0.5482, 0.6749], ["B", 0.8031, 0.3893, 0.2133], ["Lu", 0.2414, 0.3911, 0.3307], ["O", 0.0354, 0.4209, 0.6855], ["N", 0.2989, 0.1895, 0.1005], ["O", 0.9889, 0.5817, 0.1704], ["Lu", 0.5141, 0.8173, 0.844], ["Lu", 0.2365, 0.8732, 0.8628], ["O", 0.0086, 0.7376, 0.4805], ["B", 0.4176, 0.0806, 0.7477], ["B", 0.4122, 0.171, 0.3488], ["B", 0.7034, 0.9146, 0.9299], ["N", 0.6653, 0.9436, 0.8151], ["N", 0.7909, 0.6363, 0.4835], ["O", 0.9204, 0.7543, 0.2472], ["Lu", 0.2534, 0.9507, 0.2757], ["O", 0.8966, 0.9266, 0.3552], ["O", 0.4352, 0.6828, 0.3362], ["B", 0.9532, 0.8716, 0.268], ["Lu", 0.0556, 0.4663, 0.0368], ["O", 0.9736, 0.5734, 0.8756], ["B", 0.2673, 0.0887, 0.0229], ["Lu", 0.1464, 0.8421, 0.5364], ["O", 0.3807, 0.8034, 0.9761], ["N", 0.2889, 0.9727, 0.066], ["O", 0.1496, 0.2825, 0.7873], ["Lu", 0.6667, 0.2994, 0.0034], ["O", 0.9497, 0.0527, 0.76], ["N", 0.8272, 0.3429, 0.1071], ["O", 0.7601, 0.1711, 0.9125], ["O", 0.1151, 0.5022, 0.4204], ["O", 0.9067, 0.8472, 0.7163], ["O", 0.2392, 0.3159, 0.5219], ["O", 0.1455, 0.9885, 0.4194], ["B", 0.4348, 0.7169, 0.2116], ["B", 0.4151, 0.2316, 0.1469], ["B", 0.6563, 0.5349, 0.2737], ["Lu", 0.9371, 0.7736, 0.8888], ["N", 0.2013, 0.1145, 0.9132], ["O", 0.6232, 0.8702, 0.0071], ["O", 0.1654, 0.3605, 0.1632], ["O", 0.3769, 0.4951, 0.4297], ["N", 0.2256, 0.5661, 0.0118], ["O", 0.5657, 0.5203, 0.3578], ["O", 0.8626, 0.7009, 0.0528], ["B", 0.1842, 0.2339, 0.8943], ["B", 0.1433, 0.2497, 0.4856], ["O", 0.7662, 0.2531, 0.3859], ["O", 0.3619, 0.4457, 0.6778], ["B", 0.2662, 0.5206, 0.9027], ["Lu", 0.861, 0.4253, 0.7863], ["B", 0.9159, 0.2813, 0.0437], ["Lu", 0.2003, 0.5051, 0.5816], ["Lu", 0.8488, 0.8223, 0.5198], ["Lu", 0.4209, 0.2766, 0.6149], ["O", 0.7285, 0.9715, 0.615], ["O", 0.5102, 0.2435, 0.0776]]}, "structure_after_r2scan": {"lattice_angstrom": [[11.101, 0.236, 0.086], [0.236, 11.429, 0.087], [0.086, 0.087, 11.782]], "sites_fractional": [["O", 0.6125, 0.3247, 0.5583], ["B", 0.216, 0.2877, 0.0906], ["O", 0.6326, 0.6489, 0.9044], ["O", 0.6903, 0.4063, 0.2297], ["B", 0.3478, 0.7204, 0.6342], ["O", 0.3716, 0.752, 0.742], ["B", 0.4474, 0.555, 0.3748], ["Lu", 0.7051, 0.1251, 0.7503], ["O", 0.818, 0.9303, 0.9653], ["B", 0.8352, 0.3533, 0.4056], ["O", 0.8838, 0.4175, 0.312], ["O", 0.1628, 0.9307, 0.6998], ["N", 0.1727, 0.5045, 0.8241], ["Lu", 0.1356, 0.1094, 0.712], ["O", 0.4698, 0.187, 0.451], ["O", 0.7128, 0.6118, 0.2356], ["O", 0.5141, 0.1512, 0.7403], ["O", 0.2928, 0.5446, 0.2209], ["B", 0.9357, 0.9608, 0.6863], ["B", 0.8054, 0.5345, 0.5498], ["O", 0.9519, 0.1782, 0.0869], ["O", 0.7781, 0.2907, 0.6843], ["O", 0.4054, 0.9776, 0.8079], ["O", 0.2933, 0.8227, 0.4108], ["O", 0.1063, 0.25, 0.379], ["B", 0.9224, 0.6896, 0.1536], ["Lu", 0.934, 0.0716, 0.9463], ["Lu", 0.5967, 0.2995, 0.3741], ["B", 0.6228, 0.543, 0.8507], ["B", 0.1288, 0.4052, 0.7671], ["O", 0.1121, 0.7162, 0.8345], ["B", 0.3453, 0.8637, 0.0679], ["N", 0.8051, 0.4105, 0.5083], ["B", 0.0583, 0.9044, 0.085], ["Lu", 0.9782, 0.0997, 0.4215], ["O", 0.231, 0.6906, 0.6072], ["N", 0.4357, 0.7121, 0.5394], ["B", 0.4357, 0.4847, 0.7646], ["O", 0.184, 0.3229, 0.9804], ["Lu", 0.6638, 0.6989, 0.0742], ["N", 0.4194, 0.2661, 0.2697], ["N", 0.5497, 0.5324, 0.7522], ["O", 0.4973, 0.6455, 0.1436], ["Lu", 0.9594, 0.6082, 0.3712], ["O", 0.387, 0.4792, 0.8772], ["Lu", 0.6111, 0.6384, 0.6046], ["O", 0.9555, 0.3216, 0.9326], ["B", 0.6843, 0.9052, 0.7039], ["N", 0.0443, 0.9162, 0.1976], ["B", 0.7299, 0.3394, 0.588], ["B", 0.3826, 0.7462, 0.4362], ["O", 0.3233, 0.1238, 0.6786], ["O", 0.6942, 0.4479, 0.8929], ["O", 0.6512, 0.7937, 0.6774], ["N", 0.0574, 0.9002, 0.9721], ["B", 0.0853, 0.6034, 0.8376], ["B", 0.2734, 0.5531, 0.1163], ["O", 0.3556, 0.8042, 0.1816], ["O", 0.3808, 0.0581, 0.3216], ["O", 0.9601, 0.9778, 0.5717], ["O", 0.0658, 0.1944, 0.5653], ["O", 0.7872, 0.539, 0.6673], ["B", 0.8204, 0.3974, 0.2131], ["Lu", 0.2359, 0.3873, 0.3291], ["O", 0.047, 0.4283, 0.685], ["N", 0.3015, 0.191, 0.0992], ["O", 0.9975, 0.5953, 0.1758], ["Lu", 0.5162, 0.8152, 0.8442], ["Lu", 0.2322, 0.8695, 0.8561], ["O", 0.0062, 0.7498, 0.4735], ["B", 0.415, 0.0778, 0.7475], ["B", 0.414, 0.1643, 0.3464], ["B", 0.7015, 0.919, 0.9329], ["N", 0.6673, 0.943, 0.8182], ["N", 0.7888, 0.639, 0.4859], ["O", 0.9011, 0.7653, 0.2461], ["Lu", 0.2466, 0.9535, 0.2733], ["O", 0.8871, 0.9382, 0.3535], ["O", 0.4296, 0.6762, 0.3354], ["B", 0.9436, 0.8794, 0.267], ["Lu", 0.0422, 0.4721, 0.0379], ["O", 0.9685, 0.5757, 0.875], ["B", 0.2658, 0.0895, 0.0258], ["Lu", 0.1405, 0.8564, 0.5337], ["O", 0.3771, 0.8001, 0.9751], ["N", 0.2889, 0.9746, 0.0723], ["O", 0.164, 0.288, 0.79], ["Lu", 0.676, 0.3067, 0.0138], ["O", 0.9366, 0.0559, 0.7594], ["N", 0.8581, 0.3758, 0.1036], ["O", 0.7553, 0.1759, 0.9161], ["O", 0.1129, 0.5085, 0.421], ["O", 0.9067, 0.849, 0.7174], ["O", 0.2387, 0.3137, 0.5204], ["O", 0.1317, 0.9972, 0.4107], ["B", 0.4245, 0.7059, 0.2111], ["B", 0.4176, 0.2298, 0.1497], ["B", 0.6533, 0.5215, 0.2681], ["Lu", 0.9321, 0.7809, 0.8917], ["N", 0.1946, 0.1177, 0.9192], ["O", 0.6207, 0.8671, 0.006], ["O", 0.1581, 0.3603, 0.165], ["O", 0.3689, 0.494, 0.4331], ["N", 0.2313, 0.5571, 0.0124], ["O", 0.561, 0.5037, 0.3501], ["O", 0.862, 0.7052, 0.0548], ["B", 0.1835, 0.2389, 0.8989], ["B", 0.1372, 0.2531, 0.4905], ["O", 0.799, 0.2418, 0.3862], ["O", 0.3702, 0.4407, 0.6765], ["B", 0.2719, 0.5116, 0.9053], ["Lu", 0.8686, 0.4212, 0.7857], ["B", 0.9239, 0.2842, 0.0438], ["Lu", 0.208, 0.5109, 0.5728], ["Lu", 0.8394, 0.8295, 0.5204], ["Lu", 0.4206, 0.2677, 0.6078], ["O", 0.72, 0.9807, 0.6198], ["O", 0.5185, 0.2434, 0.0842]]}, "run_times": ["r²SCAN and HSE06 on the channel's crystal in our DFT code (8 atoms): 40 s on 16 vCPUs (AMD EPYC).", "melt, quench and vibrations of the glass with PET-MAD, 6 runs (118 atoms): 3,430 to 3,648 s each on 4 vCPUs (AMD EPYC).", "r²SCAN relaxation of the glass in our DFT code, 6 runs (118 atoms): 251 to 971 s each on 16 vCPUs (AMD EPYC, Intel Xeon).", "levels of the glass in our DFT code, once with HSE06 and twice with dielectric-dependent PBE0, 6 runs (118 atoms): 311 to 1,486 s each on 16 vCPUs (AMD EPYC, Intel Xeon).", "melt and quench of the insulator on the channel with PET-MAD, 10 runs (244 atoms): 1,081 to 1,973 s each on 16 vCPUs (AMD EPYC, Intel Xeon).", "r²SCAN relaxation of the stack in our DFT code, 10 runs (244 atoms): 252 to 911 s each on 16 vCPUs (AMD EPYC, Intel Xeon)."]}